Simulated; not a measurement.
{"formula": "Na2S", "space_group": "Fm-3m", "property": "infrared spectrum", "method": {"name": "r²SCAN, from the harmonic vibrations at Γ and the Born charges", "program": "dft", "known_error": "In our tests of r²SCAN on 200 measured infrared and Raman lines of 41 crystals, half of the frequencies were within 1.6% and nine in ten within 7%, soft ones worst, but no intensity was compared with a measurement."}, "notes": ["By symmetry, the optical modes are T2g, seen in Raman spectra alone; and T1u, seen in infrared spectra alone.", "Only a few kinds of bond are examined in naming a mode's motion, so it may also stretch others.", "The lines are at their harmonic, transverse frequencies. Stability away from Γ wasn't calculated. Intensities are areas, averaged over directions and for a mole of the formula as it's written. A relative one has the largest as 100, and is null where symmetry forbids the line. Only the main shares of the kinetic energy are given.", "The remaining notes are on the crystal's structure and ground state.", "The gap in r²SCAN is typically 20 to 30% too narrow, by our tests."], "caution": "The crystal's structure or ground state is in some doubt; see the notes after the results.", "structure": {"cell": {"a": 6.509}, "sites": [["Na", "8c", 0.25, 0.25, 0.25], ["S", "4a", 0, 0, 0]], "relaxed_in": "r²SCAN", "starting_structure": "a measured one from the Crystallography Open Database"}, "values": {"infrared_active_lines": 1, "strongest_line_cm-1": 213, "its_intensity_km_per_mol": 554, "total_intensity_km_per_mol": 554, "highest_polar_longitudinal_frequency_cm-1": 296, "lines": [{"frequency_cm-1": 193, "symmetry": "T2g", "relative_intensity": null, "raman_active": true, "kinetic_energy": "Na 100%"}, {"frequency_cm-1": 213, "symmetry": "T1u", "relative_intensity": 100, "raman_active": false, "kinetic_energy": "S 59%, Na 41%", "motion": "stretches Na–S"}]}, "ground_state": {"method": "r²SCAN", "program": "dft", "energy_above_hull_meV_per_atom": 0, "magnetic_order": "none"}, "notes_on_the_results": {"notes": ["The Born charges, as means over directions and each element's atoms, are 0.95 for Na and −1.89 for S. A flat surface's strongest phonon polariton, at which the permittivity is −1, lies at 279 cm⁻¹.", "The remaining notes are on the crystal's structure and ground state.", "Learned potentials relaxed some other structures of this formula and put them higher, and DFT didn't calculate them, so one may still be lower."]}, "run_times": {"this_property": ["r²SCAN DFPT Γ-point phonons, permittivity and Born charges with their ground state (3 atoms, 5×5×5 k-mesh, further k-points of its own for the field's response): 16 s on 4 vCPUs (Intel Xeon)."]}}